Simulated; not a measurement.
{"formula": "InGa2Sb3", "space_group": "Cc", "property": "point defect", "of": {"defect": "O on Sb's site", "site": ["Sb", "4a", 0.3652, 0.4079, 0.1119]}, "method": {"name": "HSE06 supercell at one k-point, with the atoms held where r²SCAN+rVV10 left them after a search in PBEsol, and corrected for its size", "program": "VASP 6.6.1, with our DFT code for the band gap and the permittivities, and pydefect 0.10.1 for the correction", "known_error": "Twenty donors' levels were 0.13 eV from measured ones on average, but the eight deeper than 0.1 eV were 0.3 off and the worst 1.2."}, "notes": ["Only the nearest neighbours are listed, so longer bonds may be left out.", "The remaining notes are on the crystal's structure and ground state.", "The ground state's two gaps alone don't show whether spin–orbit coupling has inverted the bands.", "With spin–orbit coupling a gap in r²SCAN+rVV10 is usually too narrow, unless the bands are inverted, so it needn't be nearer the real one than the gap without."], "caution": "Some of these results are doubtful; see the notes after them.", "values": {"host_band_gap_eV": 0.64, "stable_charges": [1, -1], "transition_levels": [{"charges": "+1/-1", "above_valence_band_eV": 0.36, "below_conduction_band_eV": 0.28}]}, "structure": {"cell": {"a": 7.64, "b": 13.249, "c": 7.629, "beta": 109.3}, "sites": [["In", "4a", 0, 0.0855, 0], ["Ga", "4a", 0.0002, 0.4168, -0.0002], ["Ga", "4a", 0.4995, 0.246, 0.9993], ["Sb", "4a", 0.3652, 0.4079, 0.1119], ["Sb", "4a", 0.3684, 0.2412, 0.6294], ["Sb", "4a", 0.3898, 0.0817, 0.1312]], "relaxed_in": "r²SCAN+rVV10", "starting_structure": "a calculated one from the Alexandria database"}, "ground_state": {"method": "r²SCAN+rVV10", "program": "our DFT code", "energy_above_hull_meV_per_atom": 7, "magnetic_order": "none"}, "notes_on_the_results": {"notes": ["Charges from +1 to −3 were calculated, in a supercell of 48 atoms whose images lie 11.7 Å apart. There, at one mean-value k-point, away from Γ, VASP relaxed 20 defect structures with PBEsol, and then, with r²SCAN+rVV10, the best at each charge that the defect held. A relaxation stops, often at its first step in the second functional, once it is predicted to gain under 4 meV more in the first or 8 meV in the second, and that gain is counted. One that runs out of steps may have up to 50 meV left. The size correction (after Kumagai and Oba) uses a static permittivity of 14.4 to 15.1 by axis, from our DFT code's perturbation theory with r²SCAN. That functional gives this crystal a direct gap of only 0.32 eV, so the permittivity is a rough one, from a coarse k-mesh that avoids the points of high symmetry. Of three sites it is on the one that is lowest at a charge of +1, by 0.35 and 0.40 eV in PBEsol. Its other charges were started only there, and on another site its levels may differ.", "VASP then ran HSE06 on three of the defect's structures and on the perfect cell, with the atoms held. Those are the states that were stable in r²SCAN or might become so, and the hybrid hasn't tested any other charge. The valence-band top is the perfect cell's highest level, moved by r²SCAN's step from its k-point to the true top, and the gap of 0.6 eV is HSE06's by our DFT code. These values leave out spin–orbit coupling, which narrows the ground state's gap by 0.22 eV.", "As the Fermi level rises through the gap, the defect's charge goes from +1 to −1. (+1/−1) lies 0.36 eV above the valence-band top and 0.28 eV below the conduction-band bottom. It takes more than one electron at once (negative U), and there the charge 0 lies 0.28 eV higher by a hydrogen-like estimate.", "Counting from the valence-band top, the study from r²SCAN+rVV10's energies, in the same gap, has (+1/−1) at 0.17 eV.", "At a charge of +1, it has 1 Ga at 1.95 Å and 2 In at 2.23 Å, where Sb had 2 Ga at 2.64 Å and 2 In at 2.80 Å (of which 1 Ga is now 3.61 Å away), and lies 0.6 Å off the site. At a charge of −1, it has 2 Ga at 1.92 Å and 1 In at 2.36 Å, where Sb had 2 Ga at 2.64 Å and 2 In at 2.80 Å (of which 1 In is now 3.30 Å away), and lies 0.9 Å off the site, and one In atom has moved 1.0 Å towards the defect's site.", "The remaining notes are on the crystal's structure and ground state.", "In r²SCAN+rVV10, a gap as narrow as this crystal's is often half the real one, or less."]}, "run_times": {"this_property": ["Our DFT code, r²SCAN single point, 2 runs (12 atoms): 6 s (3×3×3 k-mesh) and 38 s (5×5×5 k-mesh) on 4 vCPUs.", "Our DFT code, r²SCAN single point with band energies, 4 runs (12 atoms, 4×4×4 k-mesh): from 13 s (bands at 4 k-points) to 68 s (bands at 94 k-points) on 4 vCPUs, summing to 1.9 min.", "Our DFT code, HSE06 single point with band energies (12 atoms, 36 k-points, bands at 1 k-point): 3.6 min on 16 vCPUs (Intel Xeon).", "Our DFT code, r²SCAN DFPT permittivity and Born charges with their ground state (12 atoms, 3×3×3 k-mesh): 8.5 min on 4 vCPUs (AMD EPYC 9R45).", "Our DFT code, r²SCAN DFPT Γ-point phonons with their ground state (12 atoms, 3×3×3 k-mesh): 3.0 min on one H100 GPU.", "pydefect, finite-size charge corrections, 22 runs: 2 to 3 s each on 4 vCPUs (AMD EPYC), summing to 51 s.", "Its runs, timed or not, include those on the perfect crystal, and the semilocal search for the defect's structures."]}}